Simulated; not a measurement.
{"series": "A molecule breaks one of a surface atom's bonds (the etchant: H₂O; the proton's relay: none; the surface: Si₀.₅Ge₀.₅(100)-(2×1), with one H on each dimer atom; the site: 1; the bond: to *SiH (a dimer bond); the atom's bonds to the solid: 3)", "what_changes": "the atom's end groups", "about": "These values are gathered from the members' own records, and the series may have further members that aren't given here. A pair of members is compared in the methods that have both. The methods disagree on it if two put it in opposite orders, each by more than any stated margin, and it's otherwise too close to tell if one is within that margin. Signs are counted likewise. A percentage is null where the mean size is within the margin. Agreement between methods doesn't show that they're right.", "quantities": [{"quantity": "the barrier from the lowest earlier minimum on the surface to the saddle, in eV", "methods_and_checks": ["Plane-wave PAW DFT on slabs in the DFT code, with no zero-point terms. A learned potential proposed the structures, r²SCAN+rVV10 converged them, and any other method is a single point on those. Where 17 saddles from the same search were set against experiments, mostly for small molecules on silicon and metals, r²SCAN+rVV10's energy from the gas was off by 0.38 eV on average (70% of their mean size), and too low in 16. Against seven measured activation energies of eliminations from silanes, halodisilanes and germanes in the gas, r²SCAN+rVV10 with zero-point terms was off by 0.18 eV on average (8%), and missed our mark on the changes between like reactions (0.28 eV off, or about 100% of their mean size). On those molecules ωB97M-V (7%) and CCSD(T) (5%) met our marks. The highest step of one atom's removal didn't predict the measured activation energies of eight whole etches of Si and SiO₂, and missed our mark. Three of those, all by halogens or their atoms, had a stage for which no path to a stable product was found, and the other five were off by 0.8 eV on average (about 80%). RPBE has no dispersion term, so can put a state that dispersion binds, as it does a large adsorbed molecule, far too high. The methods' agreement is therefore also counted without it."], "members": [{"member": "(OH)", "note": "Its own record lists a doubt.", "r²SCAN+rVV10": 1.43, "HSE06-D3(BJ)": 1.45, "rev-vdW-DF2": 1.32, "RPBE": 1.43, "ωB97M-V": 1.55}, {"member": "H", "note": "Its own record lists a doubt.", "r²SCAN+rVV10": 1.54, "HSE06-D3(BJ)": 1.53, "rev-vdW-DF2": 1.37, "RPBE": 1.43, "ωB97M-V": 1.72}], "agreement": {"margin": 0.03, "all methods but RPBE": {"on_each_member's_sign": {"agree": 2, "disagree": 0}, "on_each_pair's_order": {"agree": 1, "disagree": 0}}, "all methods": {"on_each_member's_sign": {"agree": 2, "disagree": 0}, "on_each_pair's_order": {"agree": 0, "disagree": 0, "too_close_to_tell": 1}}, "HSE06-D3(BJ) against r²SCAN+rVV10": {"on_each_member's_sign": {"agree": 2, "disagree": 0}, "on_each_pair's_order": {"agree": 1, "disagree": 0}, "mean_difference": 0.005, "mean_absolute_difference_as_percent_of_the_mean_size": 1.0, "mean_absolute_difference_in_changes_between_members_as_percent_of_their_mean_size": 27.3}, "rev-vdW-DF2 against r²SCAN+rVV10": {"on_each_member's_sign": {"agree": 2, "disagree": 0}, "on_each_pair's_order": {"agree": 1, "disagree": 0}, "mean_difference": -0.14, "mean_absolute_difference_as_percent_of_the_mean_size": 9.4, "mean_absolute_difference_in_changes_between_members_as_percent_of_their_mean_size": 54.5}, "ωB97M-V against r²SCAN+rVV10": {"on_each_member's_sign": {"agree": 2, "disagree": 0}, "on_each_pair's_order": {"agree": 1, "disagree": 0}, "mean_difference": 0.15, "mean_absolute_difference_as_percent_of_the_mean_size": 10.1, "mean_absolute_difference_in_changes_between_members_as_percent_of_their_mean_size": 54.5}, "RPBE against r²SCAN+rVV10": {"on_each_member's_sign": {"agree": 2, "disagree": 0}, "on_each_pair's_order": {"agree": 0, "disagree": 0, "too_close_to_tell": 1}, "mean_difference": -0.055, "mean_absolute_difference_as_percent_of_the_mean_size": 3.7, "mean_absolute_difference_in_changes_between_members_as_percent_of_their_mean_size": 100.0}}}, {"quantity": "the largest rise on the whole way from the reactants to the products, any desorption included, in eV", "methods_and_checks": ["Plane-wave PAW DFT on slabs in the DFT code, with no zero-point terms. A learned potential proposed the structures, r²SCAN+rVV10 converged them, and any other method is a single point on those. Where 17 saddles from the same search were set against experiments, mostly for small molecules on silicon and metals, r²SCAN+rVV10's energy from the gas was off by 0.38 eV on average (70% of their mean size), and too low in 16. Against seven measured activation energies of eliminations from silanes, halodisilanes and germanes in the gas, r²SCAN+rVV10 with zero-point terms was off by 0.18 eV on average (8%), and missed our mark on the changes between like reactions (0.28 eV off, or about 100% of their mean size). On those molecules ωB97M-V (7%) and CCSD(T) (5%) met our marks. The highest step of one atom's removal didn't predict the measured activation energies of eight whole etches of Si and SiO₂, and missed our mark. Three of those, all by halogens or their atoms, had a stage for which no path to a stable product was found, and the other five were off by 0.8 eV on average (about 80%). RPBE has no dispersion term, so can put a state that dispersion binds, as it does a large adsorbed molecule, far too high. The methods' agreement is therefore also counted without it."], "members": [{"member": "(OH)", "note": "Its own record lists a doubt.", "r²SCAN+rVV10": 1.43, "HSE06-D3(BJ)": 1.45, "rev-vdW-DF2": 1.32, "RPBE": 1.43, "ωB97M-V": 1.55}, {"member": "H", "note": "Its own record lists a doubt.", "r²SCAN+rVV10": 1.54, "HSE06-D3(BJ)": 1.53, "rev-vdW-DF2": 1.37, "RPBE": 1.53, "ωB97M-V": 1.72}], "agreement": {"margin": 0.03, "all methods but RPBE": {"on_each_member's_sign": {"agree": 2, "disagree": 0}, "on_each_pair's_order": {"agree": 1, "disagree": 0}}, "all methods": {"on_each_member's_sign": {"agree": 2, "disagree": 0}, "on_each_pair's_order": {"agree": 1, "disagree": 0}}, "HSE06-D3(BJ) against r²SCAN+rVV10": {"on_each_member's_sign": {"agree": 2, "disagree": 0}, "on_each_pair's_order": {"agree": 1, "disagree": 0}, "mean_difference": 0.005, "mean_absolute_difference_as_percent_of_the_mean_size": 1.0, "mean_absolute_difference_in_changes_between_members_as_percent_of_their_mean_size": 27.3}, "rev-vdW-DF2 against r²SCAN+rVV10": {"on_each_member's_sign": {"agree": 2, "disagree": 0}, "on_each_pair's_order": {"agree": 1, "disagree": 0}, "mean_difference": -0.14, "mean_absolute_difference_as_percent_of_the_mean_size": 9.4, "mean_absolute_difference_in_changes_between_members_as_percent_of_their_mean_size": 54.5}, "ωB97M-V against r²SCAN+rVV10": {"on_each_member's_sign": {"agree": 2, "disagree": 0}, "on_each_pair's_order": {"agree": 1, "disagree": 0}, "mean_difference": 0.15, "mean_absolute_difference_as_percent_of_the_mean_size": 10.1, "mean_absolute_difference_in_changes_between_members_as_percent_of_their_mean_size": 54.5}, "RPBE against r²SCAN+rVV10": {"on_each_member's_sign": {"agree": 2, "disagree": 0}, "on_each_pair's_order": {"agree": 1, "disagree": 0}, "mean_difference": -0.005, "mean_absolute_difference_as_percent_of_the_mean_size": 0.3, "mean_absolute_difference_in_changes_between_members_as_percent_of_their_mean_size": 9.1}}}, {"quantity": "the saddle's energy from the gas, in eV", "methods_and_checks": ["Plane-wave PAW DFT on slabs in the DFT code, with no zero-point terms. A learned potential proposed the structures, r²SCAN+rVV10 converged them, and any other method is a single point on those. Where 17 saddles from the same search were set against experiments, mostly for small molecules on silicon and metals, r²SCAN+rVV10's energy from the gas was off by 0.38 eV on average (70% of their mean size), and too low in 16. Against seven measured activation energies of eliminations from silanes, halodisilanes and germanes in the gas, r²SCAN+rVV10 with zero-point terms was off by 0.18 eV on average (8%), and missed our mark on the changes between like reactions (0.28 eV off, or about 100% of their mean size). On those molecules ωB97M-V (7%) and CCSD(T) (5%) met our marks. The highest step of one atom's removal didn't predict the measured activation energies of eight whole etches of Si and SiO₂, and missed our mark. Three of those, all by halogens or their atoms, had a stage for which no path to a stable product was found, and the other five were off by 0.8 eV on average (about 80%). RPBE has no dispersion term, so can put a state that dispersion binds, as it does a large adsorbed molecule, far too high. The methods' agreement is therefore also counted without it."], "members": [{"member": "(OH)", "note": "Its own record lists a doubt.", "r²SCAN+rVV10": 0.93, "HSE06-D3(BJ)": 0.98, "rev-vdW-DF2": 0.88, "RPBE": 1.37, "ωB97M-V": 1.03}, {"member": "H", "note": "Its own record lists a doubt.", "r²SCAN+rVV10": 1.29, "HSE06-D3(BJ)": 1.3, "rev-vdW-DF2": 1.17, "RPBE": 1.53, "ωB97M-V": 1.46}], "agreement": {"margin": 0.03, "all methods but RPBE": {"on_each_member's_sign": {"agree": 2, "disagree": 0}, "on_each_pair's_order": {"agree": 1, "disagree": 0}}, "all methods": {"on_each_member's_sign": {"agree": 2, "disagree": 0}, "on_each_pair's_order": {"agree": 1, "disagree": 0}}, "HSE06-D3(BJ) against r²SCAN+rVV10": {"on_each_member's_sign": {"agree": 2, "disagree": 0}, "on_each_pair's_order": {"agree": 1, "disagree": 0}, "mean_difference": 0.03, "mean_absolute_difference_as_percent_of_the_mean_size": 2.7, "mean_absolute_difference_in_changes_between_members_as_percent_of_their_mean_size": 11.1}, "rev-vdW-DF2 against r²SCAN+rVV10": {"on_each_member's_sign": {"agree": 2, "disagree": 0}, "on_each_pair's_order": {"agree": 1, "disagree": 0}, "mean_difference": -0.085, "mean_absolute_difference_as_percent_of_the_mean_size": 7.7, "mean_absolute_difference_in_changes_between_members_as_percent_of_their_mean_size": 19.4}, "ωB97M-V against r²SCAN+rVV10": {"on_each_member's_sign": {"agree": 2, "disagree": 0}, "on_each_pair's_order": {"agree": 1, "disagree": 0}, "mean_difference": 0.135, "mean_absolute_difference_as_percent_of_the_mean_size": 12.2, "mean_absolute_difference_in_changes_between_members_as_percent_of_their_mean_size": 19.4}, "RPBE against r²SCAN+rVV10": {"on_each_member's_sign": {"agree": 2, "disagree": 0}, "on_each_pair's_order": {"agree": 1, "disagree": 0}, "mean_difference": 0.34, "mean_absolute_difference_as_percent_of_the_mean_size": 30.6, "mean_absolute_difference_in_changes_between_members_as_percent_of_their_mean_size": 55.6}}}, {"quantity": "the adsorption energy, in eV", "methods_and_checks": ["Plane-wave PAW DFT on slabs in the DFT code, with no zero-point terms. A learned potential proposed the structures, r²SCAN+rVV10 converged them, and any other method is a single point on those. Where 17 saddles from the same search were set against experiments, mostly for small molecules on silicon and metals, r²SCAN+rVV10's energy from the gas was off by 0.38 eV on average (70% of their mean size), and too low in 16. Against seven measured activation energies of eliminations from silanes, halodisilanes and germanes in the gas, r²SCAN+rVV10 with zero-point terms was off by 0.18 eV on average (8%), and missed our mark on the changes between like reactions (0.28 eV off, or about 100% of their mean size). On those molecules ωB97M-V (7%) and CCSD(T) (5%) met our marks. The highest step of one atom's removal didn't predict the measured activation energies of eight whole etches of Si and SiO₂, and missed our mark. Three of those, all by halogens or their atoms, had a stage for which no path to a stable product was found, and the other five were off by 0.8 eV on average (about 80%). RPBE has no dispersion term, so can put a state that dispersion binds, as it does a large adsorbed molecule, far too high. The methods' agreement is therefore also counted without it."], "members": [{"member": "(OH)", "note": "Its own record lists a doubt.", "r²SCAN+rVV10": -0.5, "HSE06-D3(BJ)": -0.47, "rev-vdW-DF2": -0.45, "RPBE": -0.06, "ωB97M-V": -0.53}, {"member": "H", "note": "Its own record lists a doubt.", "r²SCAN+rVV10": -0.25, "HSE06-D3(BJ)": -0.23, "rev-vdW-DF2": -0.21, "RPBE": 0.1, "ωB97M-V": -0.26}], "agreement": {"margin": 0.03, "all methods but RPBE": {"on_each_member's_sign": {"agree": 2, "disagree": 0}, "on_each_pair's_order": {"agree": 1, "disagree": 0}}, "all methods": {"on_each_member's_sign": {"agree": 1, "disagree": 1}, "on_each_pair's_order": {"agree": 1, "disagree": 0}}, "HSE06-D3(BJ) against r²SCAN+rVV10": {"on_each_member's_sign": {"agree": 2, "disagree": 0}, "on_each_pair's_order": {"agree": 1, "disagree": 0}, "mean_difference": 0.025, "mean_absolute_difference_as_percent_of_the_mean_size": 6.7, "mean_absolute_difference_in_changes_between_members_as_percent_of_their_mean_size": 4.0}, "rev-vdW-DF2 against r²SCAN+rVV10": {"on_each_member's_sign": {"agree": 2, "disagree": 0}, "on_each_pair's_order": {"agree": 1, "disagree": 0}, "mean_difference": 0.045, "mean_absolute_difference_as_percent_of_the_mean_size": 12.0, "mean_absolute_difference_in_changes_between_members_as_percent_of_their_mean_size": 4.0}, "ωB97M-V against r²SCAN+rVV10": {"on_each_member's_sign": {"agree": 2, "disagree": 0}, "on_each_pair's_order": {"agree": 1, "disagree": 0}, "mean_difference": -0.02, "mean_absolute_difference_as_percent_of_the_mean_size": 5.3, "mean_absolute_difference_in_changes_between_members_as_percent_of_their_mean_size": 8.0}, "RPBE against r²SCAN+rVV10": {"on_each_member's_sign": {"agree": 1, "disagree": 1}, "on_each_pair's_order": {"agree": 1, "disagree": 0}, "mean_difference": 0.395, "mean_absolute_difference_as_percent_of_the_mean_size": 105.3, "mean_absolute_difference_in_changes_between_members_as_percent_of_their_mean_size": 36.0}}}, {"quantity": "the reaction energy, in eV", "methods_and_checks": ["Plane-wave PAW DFT on slabs in the DFT code, with no zero-point terms. A learned potential proposed the structures, r²SCAN+rVV10 converged them, and any other method is a single point on those. Where 17 saddles from the same search were set against experiments, mostly for small molecules on silicon and metals, r²SCAN+rVV10's energy from the gas was off by 0.38 eV on average (70% of their mean size), and too low in 16. Against seven measured activation energies of eliminations from silanes, halodisilanes and germanes in the gas, r²SCAN+rVV10 with zero-point terms was off by 0.18 eV on average (8%), and missed our mark on the changes between like reactions (0.28 eV off, or about 100% of their mean size). On those molecules ωB97M-V (7%) and CCSD(T) (5%) met our marks. The highest step of one atom's removal didn't predict the measured activation energies of eight whole etches of Si and SiO₂, and missed our mark. Three of those, all by halogens or their atoms, had a stage for which no path to a stable product was found, and the other five were off by 0.8 eV on average (about 80%). RPBE has no dispersion term, so can put a state that dispersion binds, as it does a large adsorbed molecule, far too high. The methods' agreement is therefore also counted without it."], "members": [{"member": "(OH)", "note": "Its own record lists a doubt.", "r²SCAN+rVV10": -0.41, "HSE06-D3(BJ)": -0.27, "rev-vdW-DF2": -0.3, "RPBE": 0.22, "ωB97M-V": -0.5}, {"member": "H", "note": "Its own record lists a doubt. It's to the lowest product found. The path's own is -0.09 eV in r²SCAN+rVV10. ", "r²SCAN+rVV10": -0.19, "HSE06-D3(BJ)": -0.07, "rev-vdW-DF2": -0.13, "RPBE": 0.34, "ωB97M-V": -0.25}], "agreement": {"margin": 0.03, "all methods but RPBE": {"on_each_member's_sign": {"agree": 2, "disagree": 0}, "on_each_pair's_order": {"agree": 1, "disagree": 0}}, "all methods": {"on_each_member's_sign": {"agree": 0, "disagree": 2}, "on_each_pair's_order": {"agree": 1, "disagree": 0}}, "HSE06-D3(BJ) against r²SCAN+rVV10": {"on_each_member's_sign": {"agree": 2, "disagree": 0}, "on_each_pair's_order": {"agree": 1, "disagree": 0}, "mean_difference": 0.13, "mean_absolute_difference_as_percent_of_the_mean_size": 43.3, "mean_absolute_difference_in_changes_between_members_as_percent_of_their_mean_size": 9.1}, "rev-vdW-DF2 against r²SCAN+rVV10": {"on_each_member's_sign": {"agree": 2, "disagree": 0}, "on_each_pair's_order": {"agree": 1, "disagree": 0}, "mean_difference": 0.085, "mean_absolute_difference_as_percent_of_the_mean_size": 28.3, "mean_absolute_difference_in_changes_between_members_as_percent_of_their_mean_size": 22.7}, "ωB97M-V against r²SCAN+rVV10": {"on_each_member's_sign": {"agree": 2, "disagree": 0}, "on_each_pair's_order": {"agree": 1, "disagree": 0}, "mean_difference": -0.075, "mean_absolute_difference_as_percent_of_the_mean_size": 25.0, "mean_absolute_difference_in_changes_between_members_as_percent_of_their_mean_size": 13.6}, "RPBE against r²SCAN+rVV10": {"on_each_member's_sign": {"agree": 0, "disagree": 2}, "on_each_pair's_order": {"agree": 1, "disagree": 0}, "mean_difference": 0.58, "mean_absolute_difference_as_percent_of_the_mean_size": 193.3, "mean_absolute_difference_in_changes_between_members_as_percent_of_their_mean_size": 45.5}}}]}